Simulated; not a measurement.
{"formula": "ZrC", "space_group": "Fm-3m", "property": "relaxed structure and ground state", "method": {"name": "PBEsol", "program": "VASP 6.6.1", "in_general": "The crystal is relaxed with density functional theory in VASP, a plane-wave PAW code, using PBEsol, a GGA functional, with spin. DFT starts from a learned potential's guess (PET-MAD or PET-OMat) where that lies near the starting structure, and from the starting structure too where the guess goes far. A few collinear magnetic orders are tried wherever a moment survives, and the relaxation keeps the starting symmetry unless such an order lowers it. All this is at 0 K, for perfectly ordered crystals, without zero-point energy, spin–orbit coupling, a Hubbard U or long-range dispersion forces. VASP gives the energies, forces and stresses, and our own optimiser moves the atoms and the cell, with the stress corrected for the finite cutoff."}, "structure": {"cell": {"a": 4.67}, "sites": [["Zr", "4a", 0, 0, 0], ["C", "4b", 0.5, 0.5, 0.5]], "relaxed_in": "PBEsol", "starting_structure": "a measured one from the Crystallography Open Database", "before_relaxation": {"space_group": "Fm-3m", "cell": {"a": 4.7}, "sites": [["Zr", "4a", 0, 0, 0], ["C", "4b", 0.5, 0.5, 0.5]]}}, "values": {"volume_Å3_per_atom": 12.73, "density_g_per_cm3": 6.73, "formation_energy_eV_per_atom": -0.924, "band_gap_eV": 0.0, "magnetic_order": "none"}, "measured": ["Measured at 298 K: a = 4.700 Å (Journal of Solid State Chemistry, 2012; COD 1562921). The relaxed volume is 1.9% smaller."], "notes_on_the_results": {"notes": ["Relaxed ZrC: space group Fm-3m, 2 atoms in the primitive cell, 12.73 Å³ per atom, 6.73 g/cm³", "Neighbours: Zr has 6 C at 2.34 Å and 12 Zr at 3.30 Å [ZrC₆ octahedron]. C has 6 Zr at 2.34 Å.", "Formation energy: −0.924 eV per atom, from hcp Zr (space group P6_3/mmc) and graphite (space group P6_3/mmc).", "Magnetism: no moments. No lower state came from starting with parallel spins.", "Band gap (PBEsol): none, so it is a metal. Its electrons could fill whole bands, but these overlap the next by at least 1.33 eV. The density of states at the Fermi level, averaged over about 0.1 eV, is 0.15 per eV per atom."]}, "run_times": {"this_calculation": ["VASP, PBEsol single point, 3 runs (2 atoms, light settings): from 6 s (12×12×12 k-mesh) to 11 s (6×6×6 k-mesh, spin-polarised) on 16 vCPUs, summing to 27 s.", "The learned potential PET-OMat, finite-difference Hessian to precondition DFT's relaxation, 2 runs (2 atoms): 7 to 9 s each on 4 vCPUs (Intel Xeon).", "VASP, PBEsol relaxation, 2 runs (2 atoms, 3 steps): 16 s (12×12×12 k-mesh) and 48 s (16×16×16 k-mesh) on 16 vCPUs.", "VASP, PBEsol single point with band energies (2 atoms, 12×12×12 k-mesh, bands at 145 k-points): 20 s on 16 vCPUs (AMD EPYC).", "Together these used 31 vCPU-minutes."]}}